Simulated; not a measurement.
{"formula": "Cs2CaFeI6", "space_group": "C2/m", "property": "relaxed structure and formation energy", "method": {"name": "r²SCAN+U+rVV10 (U = 2.5 eV on Fe)", "program": "our DFT code", "known_error": "On oxides and halides with a U in our tests, it missed measured formation enthalpies by 0.03 eV per atom and volumes by 2% on average. Its competing phases and elements may have used any of our builds. Put on one zero, their energies agreed within 0.13 meV per atom in nine of ten, but about one magnetic run in fifty ended in another state."}, "notes": ["A learned potential took the relaxation's first steps, and DFT finished it. No distortion of lower symmetry was looked for, except any that an order of spins or orbitals brings, so the crystal may be unstable against one.", "The values with spin–orbit coupling rest on a further run, with no atom moved and the spins started along c. All the others leave it out. In our tests on six compounds, our DFT code and VASP differed by 0.01 eV per atom on average in the coupling's effect on the formation energy.", "The hull is built from a list of measured and predicted phases of these elements, in the same method. Most of those were relaxed by a learned potential and then loosely by DFT, which in a few left the potential's cell as it was.", "The energies of the metals with a U, and of O₂, F₂ and Cl₂, each have a shift that is fitted to measured formation enthalpies.", "A label such as I1 counts that element's sites, in the structure's order.", "The formation energy is relative to bcc Cs, fcc Ca, Fe's fitted energy and solid I₂.", "Our list of phases has no other structure of this formula, so none was compared.", "Its gap is called direct or indirect in the zone of the magnetic cell, which is twice as large as the crystal's primitive cell and folds its bands.", "In our tests on five chlorides and bromides, the gap in r²SCAN with a U was up to 1.5 eV too narrow.", "With spin–orbit coupling a gap in r²SCAN+U+rVV10 is usually too narrow, so it needn't be nearer the real one than the gap without.", "r²SCAN+U+rVV10 can choose the wrong magnetic order, or give one to a crystal that really has none.", "With a U, an order of the d orbitals can distort a crystal far more than it really does."], "caution": "Some of these results are doubtful; see the notes after them.", "structure": {"cell": {"a": 14.274, "b": 8.218, "c": 7.059, "beta": 92.01}, "sites": [["Cs", "4i", 0.3315, 0, 0.2508], ["Ca", "2a", 0, 0, 0], ["Fe", "2c", 0, 0, 0.5], ["I", "4i", 0.169, 0, 0.7457], ["I", "8j", 0.0836, 0.2511, 0.278]], "relaxed_in": "r²SCAN+U+rVV10 (U = 2.5 eV on Fe)", "before_relaxation": {"source": "a calculated one from the Alexandria database", "space_group": "P-3m1", "cell": {"a": 8.455, "c": 7.213}, "sites": [["Cs", "2d", "1/3", "2/3", 0.2691], ["Ca", "1a", 0, 0, 0], ["Fe", "1b", 0, 0, 0.5], ["I", "6i", 0.1627, 0.8373, 0.7263]]}}, "values": {"formation_energy_eV_per_atom": -1.42, "energy_above_hull_meV_per_atom": 11, "band_gap_eV": 2.53, "gap_is_direct": false, "least_direct_gap_eV": 2.56, "density_g_per_cm3": 4.51, "volume_Å3_per_atom": 41.38, "magnetic_order": "antiferromagnetic", "kind_of_order_is_decided_in_this_method": true, "net_moment_μB_per_formula_unit": 0.0, "formation_energy_with_spin_orbit_eV_per_atom": -1.404, "band_gap_with_spin_orbit_eV": 2.37, "dimensions_of_bonding": 3, "is_polar": false, "nearest_neighbours_Å": {"Fe–I": 2.88, "Ca–I": 3.06, "Cs–I": 4.05}, "neighbours": {"Cs": "12 I at 4.05 to 4.46 Å [CsI₁₂ anticuboctahedron]", "Ca": "6 I at 3.06 Å [CaI₆ octahedron, angles 85 to 95°]", "Fe": "6 I (4 at 2.88 and 2 at 2.92 Å) [FeI₆ octahedron]", "I1": "1 Fe at 2.92 Å, 1 Ca at 3.06 Å and 4 Cs (2 at 4.11, 1 at 4.18 and 1 at 4.26 Å)", "I2": "1 Fe at 2.88 Å, 1 Ca at 3.06 Å and 4 Cs at 4.05 to 4.46 Å"}, "shortest_distances_of_other_pairs_Å": {"Ca–Fe": 3.53}, "lowest_mixture_of_other_formulas": [{"formula": "CsCaI3", "space_group": "Pnma", "share_of_atoms": 0.5, "formation_energy_eV_per_atom": -1.859, "structure_is_from": "the Materials Project"}, {"formula": "CsFeI3", "space_group": "P6_3/mmc", "share_of_atoms": 0.5, "formation_energy_eV_per_atom": -1.002, "structure_is_by_analogy": true}], "energy_above_that_mixture_meV_per_atom": 11}, "notes_on_the_results": {"notes": ["The crystal's relaxation began in space group P-3m1 with 10 atoms in the primitive cell, and didn't keep that symmetry.", "Through its 6 I, Ca shares faces with 2 Fe. Through its 6 I, Fe shares faces with 2 Ca. That count leaves out Cs.", "Occupations of the d shells' natural orbitals, out of 1 for each spin, with U = 2.5 eV on Fe: Fe, majority 1.00 × 5 and minority 0.98, 0.17, 0.12, 0.03 × 2.", "The electrons with a U may settle in several states, and this is the lowest that a search found in this cell. The orbitals with a U have less symmetry than the starting structure, and the atoms were free to follow.", "Its band edges weren't searched for again with spin–orbit coupling, so its gap with that may be too wide."]}, "run_times": {"relaxation_and_ground_state": ["The learned potential PET-OMat, first guess at the structure, which DFT may not use (10 atoms): 7 s on 4 vCPUs (Intel Xeon).", "Our DFT code, r²SCAN+U+rVV10 single point, 13 runs: from 10 s (10 atoms, 18 k-points, light settings) to 56 s (10 atoms, 30 k-points, spin-polarised) on 4 vCPUs (Intel Xeon), summing to 6.9 min.", "Our DFT code, r²SCAN+U+rVV10 single point, 5 runs (20 atoms, spin-polarised, light settings): from 22 s to 62 s (both of those: 12 k-points) on 16 vCPUs (Intel Xeon), summing to 3.2 min.", "Our DFT code, r²SCAN+U+rVV10 search for the lowest filling of the orbitals, 3 runs (spin-polarised, light settings): from 2.0 min (20 atoms, 4 k-points) to 3.5 min (10 atoms, 9 k-points) on 4 vCPUs (Intel Xeon), summing to 8.8 min.", "Our DFT code, r²SCAN+U+rVV10 relaxation, 5 runs (spin-polarised): from 29 s (10 atoms, 90 k-points, 2 steps) to 93 s (20 atoms, 64 k-points, 2 steps) on 16 vCPUs (Intel Xeon), summing to 4.2 min.", "Our DFT code, r²SCAN+U+rVV10 single point with band energies, 3 runs (20 atoms, spin-polarised): from 17 s (12 k-points, bands at 12 k-points) to 7.7 min (64 k-points, bands at 95 k-points) on 16 vCPUs, summing to 14 min.", "Our DFT code, r²SCAN+U+rVV10+SOC single point with band energies (20 atoms, 12 k-points, bands at 12 k-points): 90 s on 16 vCPUs (Intel Xeon).", "Together these used 7.1 vCPU-hours."]}}